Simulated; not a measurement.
{"step": "SiHCH3* → SiCH3* + H*", "face": "CsCl-type RuSi(110)", "about": "Part of a network of reactions for the thermal atomic layer deposition of RuSi on itself. The slab was cut from the crystal at rev-vdW-DF2's lattice (a = 2.931 Å), and is 6.3 Å thick, with its lowest 50% of atoms held and Ru and Si outermost. In rev-vdW-DF2 it had the lowest surface energy of 8 endings of 5 low-index faces that aren't polar, each in its smallest cell, at chemical potentials midway between those of the film's equilibria with its two neighbouring solids. In rev-vdW-DF2's tests of this slab with Cl, CO and an adatom, a finer k-mesh than the energies' moved an energy of adsorption by up to 0.03 eV (1.5%), a wider cell (where the site was the same) by 0.02 eV (1.1%), and more held layers by 0.04 eV (2.2%), where the percentages are of those energies' mean size. The film is taken to be this form of the crystal, though it may grow in another, or be amorphous.", "method": "Plane-wave PAW DFT in our DFT code. rev-vdW-DF2 made the structures and vibrations, from starts that learned potentials proposed, and r²SCAN+rVV10, optB88-vdW and RPBE are single points on those structures. optB88-vdW is close kin to rev-vdW-DF2, so their agreement shows little, and RPBE has no dispersion, so it binds large fragments too weakly. A star marks what is adsorbed. Each fragment is alone in its cell on a clean face, where a film that grows is crowded and rough. Energies are electronic, with no zero-point energy unless they say so. The slab is Ru32Si32, with its lowest 32 atoms held, in a cell of 0.97 nm² by 22.5 Å, with a dipole correction. Its k-mesh is 2×2 shifted for structures and 3×3 for energies, which are extrapolated from a Gaussian smearing of 0.2 eV. Each energy had a search for lower electronic states. rev-vdW-DF2's also tested for a magnet, and the other methods have spin only where it found one. Wavenumbers are with the slab held still, so by the reduced mass the stretch of a bond to one of its atoms is too low, by up to about half where that atom is much the lighter. Reactants and products are each at their lowest found, and apart, from runs that aren't among those timed here. Atoms count as bonded within 1.22 times the sum of their covalent radii plus 0.1 Å, and hollows of different stacking aren't told apart.", "search": "The learned potential PET-MAD began 18 scans and 40 guesses with the bonds half made, and refined the lowest, which it also tried at 24 other places. Another learned potential climbed from 32 copies of the lowest tops. DFT tried 1 of the lowest paths, and a lower one may exist. Moves between sites and conformers are taken to be faster than the step. One calculator jumped between all these structures, which is the likely cause of any warning on its trajectory's energy.", "known_errors": ["Against 15 barriers of small molecules on Ru, Rh, Ir and NiAl, derived from measurements (three are those of functionals that match molecular beams, one of them RPBE), the mean absolute error was 0.41 eV (46% of the mean size) in rev-vdW-DF2, 0.50 (55%) in r²SCAN+rVV10, 0.35 (39%) in optB88-vdW and 0.16 (18%) in RPBE. On average rev-vdW-DF2 put the 7 from the gas 0.56 eV (77%) too low, the 5 splittings on the surface 0.29 eV (31%) too low and the 3 recombinations 0.28 eV (22%) too high. In rev-vdW-DF2, 29 differences between them of over 0.2 eV (0.87 on average) were 58% off, and 86% had the right sign. So rev-vdW-DF2 missed our pass mark (0.2 eV and 25%, with differences under 50% off and 85% right in sign). RPBE met it. Trends between faces are barely tested. No measured case had a halogen, a precursor or a large ligand, or was on Mo or a silicide.", "A random 162 steps were searched again on PET-MAD alone, about three times as hard and from another seed. In rev-vdW-DF2 its top was over 0.1 eV lower (about 14% of a typical barrier) in 24, and that much higher in 11. Only 10 of the lower ones were converged saddles that lead to the products, and those were at most 0.5 eV lower.", "As a test of the program alone, VASP made r²SCAN+rVV10 single points on the same structures for 1099 steps of smaller fragments without spin. Its barriers differed from our DFT code's by a mean 0.004 eV (0.6% of their mean size), and by at most 0.03."], "outcome": "The top is a saddle that was converged on DFT's forces, with a negative curvature along its mode. DFT relaxations from its two sides gave the structures before and after it. Those could stop at 0.05 eV/Å, so either may be a shelf and no true minimum.", "top_above_the_reactants_eV": {"rev-vdW-DF2": 0.36, "r²SCAN+rVV10": 0.45, "optB88-vdW": 0.39, "RPBE": 0.39, "range": "0.09 eV, 23% of their mean size (0.09 eV without RPBE)"}, "reaction_energy_eV": {"rev-vdW-DF2": 0.04, "r²SCAN+rVV10": 0.08, "optB88-vdW": 0.04, "RPBE": 0.04, "range": "0.04 eV, of values near zero (0.04 eV without RPBE)", "signs": "agree"}, "rates": {"about": "By transition-state theory, at kT/h over the highest in free energy of the top and the two sides, with no tunnelling, diffusion or count of equivalent paths. Where two fragments meet, a constant is per site, and is to be multiplied by both coverages. The adsorbate's atoms vibrate harmonically on a rigid slab, with imaginary modes and those under 50 cm⁻¹ raised to that, which understates the entropy of what is loosely bound.", "°C": [200, 300, 400], "forward": {"rev-vdW-DF2_zero_point_change_to_the_top_eV": -0.08, "rev-vdW-DF2_prefactor_over_the_top_at_300_°C_per_s": "4.2e+13", "log10_rate_constant_per_s": {"rev-vdW-DF2": [10.5, 11.1, 11.6], "r²SCAN+rVV10": [9.6, 10.3, 10.9], "optB88-vdW": [10.3, 10.9, 11.4], "RPBE": [10.3, 10.9, 11.4], "range": [0.9, 0.8, 0.7], "range_without_RPBE": [0.9, 0.8, 0.7]}}, "backward": {"rev-vdW-DF2_zero_point_change_to_the_top_eV": -0.05, "rev-vdW-DF2_prefactor_over_the_top_at_300_°C_per_s": "7.5e+12", "log10_rate_constant_per_s": {"rev-vdW-DF2": [9.9, 10.4, 10.8], "r²SCAN+rVV10": [9.4, 10.0, 10.5], "optB88-vdW": [9.6, 10.2, 10.6], "RPBE": [9.6, 10.2, 10.6], "range": [0.5, 0.4, 0.3], "range_without_RPBE": [0.5, 0.4, 0.3]}}}, "in_rev-vdW-DF2": {"apart": {"SiHCH3*": "Si to 2 Ru and 1 Si; H to 1 Ru", "SiCH3*": "Si to 2 Ru and 1 Si", "H*": "H to 1 Ru"}, "along_the_path": {"before": {"eV_against_the_top_on_the_structures_mesh": -0.36, "parting_Si5–H6_Å": 1.78, "bonded": "Si to 2 Ru and 1 Si; H to 1 Ru"}, "top": {"eV_against_the_top_on_the_structures_mesh": 0.0, "parting_Si5–H6_Å": 3.44, "bonded": "Si to 2 Ru and 1 Si; H to 1 Ru"}, "after": {"eV_against_the_top_on_the_structures_mesh": -0.25, "parting_Si5–H6_Å": 4.48, "bonded": "Si to 2 Ru and 1 Si; H to 1 Ru"}}, "at_the_top": {"bonds_to_the_slab_Å": {"Si5–Ru(s)": [2.3, 2.33], "Si5–Si(s)": [2.6], "H6–Ru(s)": [1.7]}, "own_bonds_Å": {"C1–H2": 1.1, "C1–H3": 1.1, "C1–H4": 1.1, "C1–Si5": 1.87}, "bader_charge_e": 0.42, "bader_charges_e": {"C1": -0.74, "H2": 0.04, "H3": 0.04, "H4": 0.04, "Si5": 1.2, "H6": -0.16}, "work_function_eV": {"clean": 5.14, "with_it": 4.43}, "d_band_centre_of_the_bonded_atoms_when_clean_eV": -1.33, "largest_move_of_a_slab_atom_Å": 0.14, "wavenumbers_cm-1": "490i 55 60 95 148 247 248 286 687 717 721 1209 1382 1386 1555 2939 3016 3036", "structure_Å": "C1 0.00 0.00 3.57; H2 -0.80 0.58 4.05; H3 0.97 0.43 3.85; H4 -0.06 -1.04 3.91; Si5 -0.25 0.09 1.71; H6 1.35 3.10 1.24; Si(s) 1.39 -0.92 -0.04; Ru(s) -1.30 -0.89 -0.08; Ru(s) 0.37 1.51 -0.03; Ru(s) 2.09 3.82 -0.11"}}, "run_times": ["a search for a fragment's poses with the learned potential PET-MAD (70 atoms): 196 s on 16 vCPUs (AMD EPYC).", "a search for a step's saddles with the learned potential PET-MAD (70 atoms): 1,441 s on 16 vCPUs (AMD EPYC).", "rev-vdW-DF2 search for a saddle and its ends in our DFT code, with the learned potential PET-MAD choosing the steps (70 atoms): 342 s on 16 vCPUs (AMD EPYC).", "rev-vdW-DF2 relaxation of a slab in our DFT code (64 atoms): 22 s on 16 vCPUs (AMD EPYC).", "rev-vdW-DF2 single point on a slab in our DFT code, with a search for lower electronic states, 3 runs (64 to 70 atoms): 13 to 211 s each on 16 vCPUs (AMD EPYC).", "r²SCAN+rVV10 single point on a slab in our DFT code, with a search for lower electronic states, 2 runs (64 to 70 atoms): 57 to 111 s each on 16 vCPUs (AMD EPYC).", "optB88-vdW single point on a slab in our DFT code, with a search for lower electronic states, 2 runs (64 to 70 atoms): 25 to 58 s each on 16 vCPUs (AMD EPYC).", "RPBE single point on a slab in our DFT code, with a search for lower electronic states, 2 runs (64 to 70 atoms): 15 to 27 s each on 16 vCPUs (AMD EPYC).", "searches for saddles and their ends with a learned potential, and not DFT (70 atoms): 27 s on one shared H100.", "rev-vdW-DF2 force constants of an adsorbate by finite differences in our DFT code (70 atoms): 457 s on 16 vCPUs (AMD EPYC)."]}